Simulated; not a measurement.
{"formula": "La2Mg4FeCu", "space_group": "Amm2", "property": "relaxed structure and formation energy", "method": {"name": "r²SCAN", "program": "dft", "known_error": "On magnetic metals in our tests, it missed measured formation enthalpies by 0.08 eV per atom and volumes by 2% on average. Its competing phases and elements may have used any of our builds. Put on one zero, their energies agreed within 0.13 meV per atom in nine of ten, but about one magnetic run in fifty ended in another state."}, "notes": ["A learned potential took the relaxation's first steps, and DFT finished it. No distortion of lower symmetry was looked for, except any that an order of spins or orbitals brings, so the crystal may be unstable against one.", "The hull is built from a list of measured and predicted phases of these elements, in the same method. Most of those were relaxed by a learned potential and then loosely by DFT, which in a few left the potential's cell as it was.", "In our tests the cohesive energies of 22 transition metals missed by 0.4 eV per atom on average, and a compound carries its elements' errors in proportion.", "The states at the Fermi level are averaged over about 0.1 eV.", "A label such as La1 counts that element's sites, in the structure's order.", "Our list of phases has no other structure of this formula, so none was compared.", "r²SCAN puts the magnetic metals Cr, Fe and Co too low in energy beside many of their compounds, so one that has been made can seem unstable, most of all where that element is among its competing phases. In our tests, the formation energies of CoSb, Co₂P, Zr₂Co, HfCo₂, FeGe, FeSi and Cr₃Si lay about 0.1 to 0.2 eV per atom above measured ones, but those of Pt's alloys with Cr or Fe (CrPt₃, FePt, FePt₃ and Fe₃Pt) lay about as far below.", "r²SCAN can give a metal moments that are too large, or that the real one lacks, and can choose the wrong order."], "structure": {"cell": {"a": 8.32, "b": 4.419, "c": 10.233}, "sites": [["La", "2a", 0, 0, 0], ["La", "2b", 0.5, 0, 0.1082], ["Mg", "4c", 0.1965, 0, 0.7079], ["Mg", "4c", 0.3043, 0, 0.3983], ["Fe", "2a", 0, 0, 0.2709], ["Cu", "2b", 0.5, 0, 0.8199]], "relaxed_in": "r²SCAN", "before_relaxation": {"source": "a calculated one from the Open Quantum Materials Database", "space_group": "Amm2", "cell": {"a": 8.321, "b": 4.318, "c": 10.179}, "sites": [["La", "2a", 0, 0, 0], ["La", "2b", 0.5, 0, 0.1128], ["Mg", "4c", 0.1939, 0, 0.7078], ["Mg", "4c", 0.3016, 0, 0.4013], ["Fe", "2a", 0, 0, 0.2751], ["Cu", "2b", 0.5, 0, 0.8229]]}}, "values": {"formation_energy_eV_per_atom": -0.034, "energy_above_hull_meV_per_atom": 108, "cohesive_energy_eV_per_atom": 2.94, "band_gap_eV": 0.0, "states_at_fermi_level_per_eV_per_atom": 0.57, "unenhanced_sommerfeld_coefficient_mJ_per_K2_per_mol_of_atoms": 1.33, "density_g_per_cm3": 4.36, "volume_Å3_per_atom": 23.51, "magnetic_order": "ferromagnetic", "kind_of_order_is_decided_in_this_method": true, "net_moment_μB_per_formula_unit": 1.95, "dimensions_of_bonding": 3, "is_polar": true, "nearest_neighbours_Å": {"La–Fe": 2.77, "Mg–Cu": 2.77, "Mg–Fe": 2.82, "La–Cu": 2.95}, "neighbours": {"La1": "3 Fe (1 at 2.77 and 2 at 3.22 Å) and 10 Mg (2 at 3.41, 4 at 3.48 and 4 at 3.52 Å)", "La2": "3 Cu (1 at 2.95 and 2 at 3.09 Å) and 10 Mg (2 at 3.39, 4 at 3.49 and 4 at 3.51 Å)", "Mg1": "1 Cu at 2.77 Å, 2 Fe at 2.82 Å, 4 Mg (2 at 3.08, 1 at 3.27 and 1 at 3.29 Å) and 5 La (1 at 3.41, 2 at 3.48 and 2 at 3.51 Å)", "Mg2": "1 Fe at 2.85 Å, 2 Cu at 2.86 Å, 4 Mg (2 at 3.08, 1 at 3.26 and 1 at 3.29 Å) and 5 La (1 at 3.39, 2 at 3.49 and 2 at 3.52 Å)", "Fe": "3 La (1 at 2.77 and 2 at 3.22 Å) and 6 Mg (4 at 2.82 and 2 at 2.85 Å)", "Cu": "6 Mg (2 at 2.77 and 4 at 2.86 Å) and 3 La (1 at 2.95 and 2 at 3.09 Å)"}, "lowest_mixture_of_other_formulas": [{"formula": "LaMg2Cu", "space_group": "Cmcm", "share_of_atoms": 0.5, "formation_energy_eV_per_atom": -0.171, "structure_is_from": "OQMD"}, {"formula": "LaMg2", "space_group": "Fd-3m", "share_of_atoms": 0.375, "formation_energy_eV_per_atom": -0.15, "structure_is_from": "the Materials Project"}, {"formula": "Fe", "share_of_atoms": 0.125}], "energy_above_that_mixture_meV_per_atom": 108}, "notes_on_the_results": {"notes": ["The formation energy is relative to double hcp La, hcp Mg, ferromagnetic bcc Fe and fcc Cu."]}, "run_times": {"relaxation_and_ground_state": ["The learned potential PET-OMat, first guess at the structure, which DFT may not use (8 atoms): 7 s on 4 vCPUs (AMD EPYC).", "r²SCAN single point, 4 runs (8 atoms): from 24 s (240 k-points, light settings) to 30 s (256 k-points, spin-polarised, light settings) on 4 vCPUs, summing to 1.9 min.", "r²SCAN single point, 9 runs (spin-polarised): from 14 s (16 atoms, 120 k-points, light settings) to 79 s (32 atoms, 64 k-points, light settings) on 16 vCPUs (AMD EPYC), summing to 4.6 min.", "r²SCAN relaxation, 2 runs (8 atoms, spin-polarised): 27 s (240 k-points, 6 steps) and 48 s (480 k-points, 5 steps) on 16 vCPUs (AMD EPYC).", "r²SCAN single point with band energies (8 atoms, 576 k-points, bands at 222 k-points, spin-polarised): 27 s on 16 vCPUs (AMD EPYC).", "Together these used 1.8 vCPU-hours."]}}